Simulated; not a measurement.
{"formula": "La2Ni3RuGe4", "space_group": "P-4m2", "property": "orbital make-up of the electronic states", "method": {"name": "r²SCAN, with Löwdin's projections of the states", "program": "our DFT code", "known_error": "In our tests on 61 crystals, our DFT code and VASP agreed within 0.05 eV on a centre and 1 point on a share nine times in ten, but another choice of orbitals often changes a share by 10 to 60% of itself, and typically moves a centre by 0.1 eV, or by 0.3 for an early metal's d and 0.7 for a metal's p."}, "notes": ["Our DFT code projects the states on free atoms' orbitals, made orthogonal by Löwdin's method, and our own script averages over energy, so counts and shares are approximate.", "A shell's centre is the mean energy of the middle 80% of its filled states, over all its element's atoms, and its marks are the means around their 10% and 90% points. Its count includes its share of the bonds, so a formally empty shell has one too.", "Energies are from the Fermi level, and states are counted down to −12 eV, or −17 for La 5d, Ge 4s and Ge 4p. A shell may have gaps between its marks, so its centre is a mean and needn't be a level. Weight in a distant band can pull a mark far out, and the centre too.", "Densities of states are of both spins, and are converged to about 5%, except beside narrow peaks and in dips. Those at the Fermi level are averaged over about 0.1 eV, so beside a steep edge they take in its tail.", "The rest of the states lies in shells that aren't named, such as most elements' outer s, or in no orbital, as between the atoms. Most metals' empty p shells aren't projected on, so their neighbours' counts and shares take in part of that weight.", "The d shell of La is wide enough to take in part of the neighbours' states, so its weight in the filled states and at the Fermi level can be too high.", "The f shell of La is empty in the free atom, so its count is mixed in from other states, and its weight in the filled states and at the Fermi level depends much on the projection."], "values": {"filled_shells": {"La 5d": {"electrons_per_atom": 2.2, "centre_eV": -2.91, "lower_mark_eV": -8.5, "upper_mark_eV": -0.4}, "La 4f": {"electrons_per_atom": 0.2, "centre_eV": -1.92, "lower_mark_eV": -5.2, "upper_mark_eV": -0.4}, "Ni 3d": {"electrons_per_atom": 8.8, "centre_eV": -2.1, "lower_mark_eV": -3.4, "upper_mark_eV": -1.1}, "Ru 4d": {"electrons_per_atom": 7.4, "centre_eV": -2.41, "lower_mark_eV": -4.6, "upper_mark_eV": -0.9}, "Ge 4s": {"electrons_per_atom": 1.4, "centre_eV": -8.96, "lower_mark_eV": -10.6, "upper_mark_eV": -4.5}, "Ge 4p": {"electrons_per_atom": 2.9, "centre_eV": -3.32, "lower_mark_eV": -6.7, "upper_mark_eV": -0.9}}, "states_at_the_fermi_level_per_eV_per_atom": 0.43, "mean_states_per_eV_per_atom_in_ranges_from_the_fermi_level": {"−1.5 to 0 eV": 0.76, "−0.3 to 0 eV": 0.42, "0 to 0.3 eV": 0.54, "0 to 1.5 eV": 0.51}, "shares_at_the_fermi_level_percent": {"Ni 3d": 26, "La 5d": 24, "Ge 4p": 23, "Ru 4d": 16, "Ge 4s": 3, "La 4f": 3, "the rest": 5}, "states_at_the_fermi_level_per_eV_per_atom_of_its_element": {"La 5d": 0.52, "La 4f": 0.057, "Ni 3d": 0.37, "Ru 4d": 0.68, "Ge 4s": 0.031, "Ge 4p": 0.25}}, "structure": {"cell": {"a": 4.168, "c": 9.988}, "sites": [["La", "2g", 0, 0.5, 0.2584], ["Ni", "1a", 0, 0, 0], ["Ni", "2g", 0, 0.5, 0.6221], ["Ru", "1b", 0.5, 0.5, 0], ["Ge", "1c", 0.5, 0.5, 0.5], ["Ge", "1d", 0, 0, 0.5], ["Ge", "2g", 0, 0.5, 0.8691]], "relaxed_in": "r²SCAN", "starting_structure": "a calculated one from the Alexandria database"}, "ground_state": {"method": "r²SCAN", "program": "our DFT code", "energy_above_hull_meV_per_atom": 5, "magnetic_order": "none"}, "notes_on_the_results": {"notes": ["Within 1.5 eV of the Fermi level the density of states, per eV and atom and averaged over about 0.1 eV, is highest (1.24) at −1.35 eV. Within 1.5 eV of the Fermi level it is lowest (0.39) at the upper end of that range."]}, "run_times": {"this_property": ["Our DFT code, r²SCAN single point with density of states (10 atoms, 324 k-points, 1,792-point k-mesh for the density of states): 36 s on 16 vCPUs (AMD EPYC)."]}}